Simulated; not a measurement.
{"formula": "NiAuGa", "space_group": "Cmcm", "property": "Mössbauer parameters", "of": {"nucleus": "197Au"}, "method": {"name": "r²SCAN", "program": "dft", "known_error": "Those of linear gold(I) were 11 to 38% too small, and those of square-planar gold(III) up to 1.9 mm/s off, most of all where the measured one is near zero."}, "notes": ["Spin–orbit coupling is left out, which can move the gradients at and beside Au. In our tests it moved some heavy elements' by next to nothing, and Bi's in Bi₂Se₃ by over half."], "structure": {"cell": {"a": 2.817, "b": 15.839, "c": 3.913}, "sites": [["Ni", "4c", 0, 0.0526, 0.25], ["Au", "4c", 0, 0.6976, 0.25], ["Ga", "4c", 0, 0.421, 0.25]], "relaxed_in": "r²SCAN", "starting_structure": "a calculated one from the Alexandria database"}, "values": {"sites": {"Au": {"isomer_shift_mm_per_s": null, "quadrupole_splitting_mm_per_s": 1.51, "Vzz_1e21_V_per_m2": 14.1, "asymmetry": 0.23, "Vzz_axis": "along c"}}}, "ground_state": {"method": "r²SCAN", "program": "dft", "energy_above_hull_meV_per_atom": 46, "magnetic_order": "none"}, "notes_on_the_results": {"notes": ["The parameters are for atoms at rest. Velocities are for the γ ray of 77.3 keV. The splitting has the sign of eQVzz, for the ground level's tabulated quadrupole moment Q of +547 mb (Stone, IAEA, INDC(NDS)-0833, 2021).", "At Au the isomer shift comes out as +1.22 mm/s.", "By Löwdin's projections in the DFT code, Au's d orbitals hold 9.69 electrons, and dxy + dx²−y² − (dxz + dyz)/2 − dz² is +0.01, with z along the axis of Vzz. These counts move charge from anions to cations, so they compare only between sites with like neighbours, and to about 0.03 electron. A positive imbalance makes Vzz more positive, but uneven p orbitals, which aren't counted, often outweigh it.", "The isomer shift is against a source in Pt, from the density at the nucleus by a straight line that is fitted to the measured shifts of 12 sites. It misses those by nearly a fifth of their range, so the shift isn't given as a value."]}, "run_times": {"this_property": ["r²SCAN single point with electric field gradients (6 atoms, 4,800 k-points): 1.9 min on 4 vCPUs (Intel Xeon).", "r²SCAN single point with electric field gradients on a coarser k-mesh as a check (6 atoms, 2,160 k-points): 34 s on 4 vCPUs (Intel Xeon).", "r²SCAN single point (6 atoms, 1,188 k-points): 34 s on 4 vCPUs (Intel Xeon).", "Together these used 12 vCPU-minutes."]}}